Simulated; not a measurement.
{"formula": "Ca3BiSb", "space_group": "Pmmn", "property": "electric field gradients and quadrupole couplings", "method": {"name": "r²SCAN+rVV10", "program": "dft", "known_error": "In our tests on 74 crystals, 83 quadrupole couplings of various elements lay typically 10% from the measured ones, and within 25% four times in five, though small ones can be far off."}, "notes": ["The gradients are for atoms at rest. Vzz is the tensor's principal value of largest size. A coupling is the size of eQVzz/h, for the isotope's tabulated quadrupole moment Q (Stone, IAEA, INDC(NDS)-0833, 2021, and for Bi arXiv:2503.19488). A site's number counts its element's sites in the structure's order. The gradients are calculated with harder PAW data than usual, which can change the gradients at elements other than Bi by about a tenth.", "Spin–orbit coupling is left out, which can move the gradients at and beside Bi and Sb. In our tests it moved some heavy elements' by next to nothing, and Bi's in Bi₂Se₃ by over half.", "The remaining notes are on the crystal's structure and ground state.", "Without spin–orbit coupling, the gap in r²SCAN+rVV10 of a compound of Pb, Bi or Po can be far wider than the real one, as it is in PbTe and Bi₂Te₃.", "With spin–orbit coupling a gap in r²SCAN+rVV10 is usually too narrow, so it needn't be nearer the real one than the gap without."], "values": {"sites": {"Ca1": {"Vzz_1e21_V_per_m2": 3.01, "asymmetry": 0.73, "isotope": "43Ca", "quadrupole_coupling_size_MHz": 2.96, "highest_NQR_line_MHz": 0.599}, "Ca2": {"Vzz_1e21_V_per_m2": 1.77, "asymmetry": 0.23, "isotope": "43Ca", "quadrupole_coupling_size_MHz": 1.75, "highest_NQR_line_MHz": 0.373}, "Bi": {"Vzz_1e21_V_per_m2": -21.0, "asymmetry": 0.62, "Vzz_axis": "along a", "isotope": "209Bi", "quadrupole_coupling_size_MHz": 215, "highest_NQR_line_MHz": 34.6}, "Sb": {"Vzz_1e21_V_per_m2": -4.09, "asymmetry": 0.09, "isotope": "121Sb", "quadrupole_coupling_size_MHz": 53.7, "highest_NQR_line_MHz": 16.1}}}, "structure": {"origin_choice": 2, "cell": {"a": 4.706, "b": 7.545, "c": 9.397}, "sites": [["Ca", "2a", 0.25, 0.25, 0.0648], ["Ca", "4e", 0.25, 0.0154, 0.6735], ["Bi", "2b", 0.25, 0.75, 0.1477], ["Sb", "2a", 0.25, 0.25, 0.3949]], "relaxed_in": "r²SCAN+rVV10", "starting_structure": "a calculated one from the Alexandria database"}, "ground_state": {"method": "r²SCAN+rVV10", "program": "dft", "energy_above_hull_meV_per_atom": 23, "magnetic_order": "none"}, "notes_on_the_results": {"notes": ["By Löwdin's projections, Bi's p orbital along the axis of Vzz holds 1.44 electrons, and the two across it 1.41 each on average. These counts move charge from anions to cations, so they compare only between sites with like neighbours, and to about 0.03 electron. In our tests an imbalance of under 0.2 electron followed the gradient poorly."]}, "run_times": {"this_property": ["r²SCAN+rVV10 single point with electric field gradients (10 atoms, 108 k-points, 800 eV cutoff): 50 s on 4 vCPUs (AMD EPYC).", "r²SCAN+rVV10 single point (10 atoms, 108 k-points): 23 s on 4 vCPUs (AMD EPYC).", "Together these used 4.9 vCPU-minutes."]}}